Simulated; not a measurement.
{"formula": "Mg5Ga2", "space_group": "Ibam", "property": "surface energy and work function", "of": {"face": "(0 2 1)", "termination": "Mg, with Mg at 0.21 Å and MgGa2 at 0.37 Å beneath it as cut"}, "method": {"name": "r²SCAN on a slab", "program": "dft", "known_error": "In our r²SCAN tests, work functions were 0.2 eV too low on average and up to 0.7 (37 faces of 16 crystals), and five elements' mean surface energies within 21% of measurement; compounds' are untested."}, "notes": ["The surface stress is rough: in our test on one face of a metal, it went from 0.8 to 1.9 N/m with the mesh and the thickness.", "The cut breaks 19.1 Mg–Ga (2.80 to 3.09 Å) and 19.1 Mg–Mg (3.00 to 3.47 Å) bonds per nm², for the two new faces together.", "The slab is bare and stoichiometric. A learned potential (PET-OMat) chose its cut and starting positions, from which r²SCAN relaxed it. A reconstruction may have been missed, and no other thickness was tried."], "values": {"surface_energy_J_per_m2": 0.83, "work_function_eV": 3.85, "tensile_surface_stress_averaged_over_directions_N_per_m": 1.0, "outer_atoms_move_out_from_slab_middle_A": {"Mg": -0.16}}, "structure": {"cell": {"a": 6.926, "b": 13.586, "c": 5.996}, "sites": [["Mg", "4a", 0, 0, 0.25], ["Mg", "8g", 0, 0.2324, 0.25], ["Mg", "8j", 0.1547, 0.416, 0], ["Ga", "8j", 0.2363, 0.6222, 0]], "relaxed_in": "r²SCAN", "starting_structure": "a measured one from the Crystallography Open Database", "slab": {"atoms": 70, "thickness_A": 11.2, "surface_cell": {"a": 6.93, "b": 18.12, "gamma": 90.0}}}, "ground_state": {"method": "r²SCAN", "program": "dft", "energy_above_hull_meV_per_atom": 0, "magnetic_order": "none"}, "run_times": {"this_property": ["The learned potential PET-OMat, first guess at the structure, which DFT may not use (14 atoms): 9 s on 4 vCPUs (Intel Xeon).", "The learned potential PET-OMat, screening and relaxations of candidate slabs, 4 runs (at most 112 atoms): from 40 s (1 face) to 3.7 min (13 faces) on 16 vCPUs (Intel Xeon), summing to 5.9 min.", "r²SCAN relaxation in a fixed cell, 4 runs (cell with vacuum): from 22 s (28 atoms, 42 k-points, 3 steps) to 94 s (70 atoms, 12 k-points, 4 steps) on 16 vCPUs (AMD EPYC), summing to 3.9 min.", "r²SCAN single point, 8 runs: from 30 s (14 atoms, 800 k-points) to 80 s (70 atoms, 24 k-points, cell with vacuum) on 16 vCPUs (AMD EPYC), summing to 6.3 min.", "Together these used 4.3 vCPU-hours.", "These runs were for 4 cuts of its faces together."]}}